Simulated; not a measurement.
{"material": "Ta(110) on PtCoO₂(11−20) (delafossite structure)", "family": "metal films on ceramics with which they would react", "design": {"metal": "Ta(110)", "substrate": "PtCoO2(11-20)"}, "interface": "Ta(110) on PtCoO₂(11−20) (delafossite structure)", "metal_structure": "bcc", "model": "A clean film on a clean face, at 0 K. It is strained to a common cell with at least six of its atoms to a layer, and never to a smaller one or a multiple of that, even where the two lattices match, so it usually meets the face at many different sites. The work of adhesion is the work to part them, or twice the metal's surface energy if that is less. The contact angle follows from it by the Young–Dupré equation.", "method": "r²SCAN+rVV10 with PAW at 450 eV, in the DFT code. The learned potential PET-MAD searched for the face's reconstruction and the film's placing, and DFT relaxed the lowest that it found, with the ceramic's lower half held and the film's outer layers rigid. There is no dipole correction. Each material's crystal and surface energy, and an insulator's band edges, were calculated once beforehand, and aren't among this design's timed runs.", "check_against_measurements": {"summary": "This method failed its check. On 45 pairs that would react, changes in the work of adhesion were 1.3 J/m² from those of liquid drops, mostly read at second hand, where 0.45 was allowed and predicting none gives 0.94. Under half of the large changes had the right sign. The drops' works were divided by 0.78, for temperature. A real drop lies on the products of its reaction, while this film lies on the unreacted crystal. The angle was not scored, and the height and any barrier are unchecked.", "properties": {}}, "caution": "Some of these results are doubtful; see the notes after them.", "work_of_adhesion_J_per_m2": 4.5, "work_to_part_J_per_m2": 4.5, "work_to_part_before_sides_relax_J_per_m2": 5.21, "work_to_part_by_PET_MAD_J_per_m2": 4.08, "given_back_as_sides_relax_J_per_m2": {"film": 0.23, "ceramic": 0.49}, "contact_angle_degrees": 55, "metal_surface_energy_J_per_m2": 2.86, "ceramic_surface_energy_mean_of_both_faces_J_per_m2": 2.42, "first_layer_above_highest_ceramic_atom_angstrom": 1.66, "first_layer_to_nearest_ceramic_atom": {"Ta–Co": {"least_angstrom": 2.29, "mean_angstrom": 2.75, "film_atoms": 14, "film_atoms_near_the_least": 7, "near_means_within_angstrom": 0.35}, "Ta–Pt": {"least_angstrom": 2.48, "mean_angstrom": 2.93, "film_atoms": 14, "film_atoms_near_the_least": 6, "near_means_within_angstrom": 0.35}, "Ta–O": {"least_angstrom": 2.04, "mean_angstrom": 2.4, "film_atoms": 14, "film_atoms_near_the_least": 7, "near_means_within_angstrom": 0.35}}, "in_the_top_angstrom_of_a_cell_of_the_bare_face": "2 O, 1 Co and 1 Pt", "area_angstrom2": 115.3, "film_principal_strains": [0.0667, 0.0058], "angle_as_laid_between_film_shortest_in_plane_bond_and_face_shortest_repeat_degrees": 8.0, "k_mesh": [4, 2, 1], "crystals": ["PtCoO₂ is indexed in R-3m, with a = 2.811 Å, c = 17.763 Å, as DFT relaxed it. It started from the Materials Project's entry mp-19210, which PET-MAD relaxed first."], "structure_relaxed_by_PET_MAD": {"cell_angstrom": [[3.246, 5.921, 0.0], [-16.231, 5.921, 0.0], [0.0, 0.0, 26.88]], "elements": ["Co", "Co", "Co", "Co", "Pt", "Pt", "Pt", "Pt", "O", "O", "O", "O", "O", "O", "O", "O", "Co", "Co", "Co", "Co", "Pt", "Pt", "Pt", "Pt", "O", "O", "O", "O", "O", "O", "O", "O", "Co", "Co", "Co", "Co", "Pt", "Pt", "Pt", "Pt", "O", "O", "O", "O", "O", "O", "O", "O", "Co", "Co", "Co", "Co", "Pt", "Pt", "Pt", "Pt", "O", "O", "O", "O", "O", "O", "O", "O", "Co", "Co", "Co", "Co", "Pt", "Pt", "Pt", "Pt", "O", "O", "O", "O", "O", "O", "O", "O", "Co", "Co", "Co", "Co", "Pt", "Pt", "Pt", "Pt", "O", "O", "O", "O", "O", "O", "O", "O", "Ta", "Ta", "Ta", "Ta", "Ta", "Ta", "Ta", "Ta", "Ta", "Ta", "Ta", "Ta", "Ta", "Ta", "Ta", "Ta", "Ta", "Ta", "Ta", "Ta", "Ta", "Ta", "Ta", "Ta", "Ta", "Ta", "Ta", "Ta", "Ta", "Ta", "Ta", "Ta", "Ta", "Ta", "Ta", "Ta", "Ta", "Ta", "Ta", "Ta", "Ta", "Ta", "Ta", "Ta", "Ta", "Ta", "Ta", "Ta", "Ta", "Ta", "Ta", "Ta", "Ta", "Ta", "Ta", "Ta"], "positions_angstrom": [[-12.172, 8.886, 5.564], [-7.302, 8.886, 5.564], [-0.81, 2.964, 5.564], [-5.679, 2.964, 5.564], [-8.925, 5.925, 5.669], [-4.056, 5.925, 5.669], [-13.794, 5.925, 5.669], [0.814, 5.925, 5.669], [-10.61, 9.876, 5.501], [-8.987, 3.955, 5.501], [0.752, 3.955, 5.501], [-4.117, 3.955, 5.501], [-8.865, 7.896, 5.5], [-3.996, 7.896, 5.5], [-13.734, 7.896, 5.5], [-2.372, 1.975, 5.5], [-9.738, 8.884, 6.836], [-8.115, 2.963, 6.836], [1.624, 2.963, 6.836], [-3.245, 2.963, 6.836], [-11.36, 5.923, 6.892], [-6.491, 5.923, 6.892], [-16.23, 5.923, 6.892], [-1.622, 5.923, 6.892], [-8.13, 9.856, 6.9], [-6.506, 3.935, 6.9], [-12.999, 9.856, 6.9], [-1.637, 3.935, 6.9], [-11.346, 7.911, 6.898], [-6.477, 7.911, 6.898], [0.016, 1.99, 6.898], [-4.853, 1.99, 6.898], [-12.174, 8.882, 8.314], [-7.304, 8.882, 8.314], [-0.812, 2.96, 8.314], [-5.681, 2.96, 8.314], [-8.927, 5.921, 8.314], [-4.058, 5.921, 8.314], [-13.797, 5.921, 8.314], [0.812, 5.921, 8.314], [-10.55, 9.848, 8.314], [-8.927, 3.927, 8.314], [0.812, 3.927, 8.314], [-4.058, 3.927, 8.314], [-8.927, 7.915, 8.314], [-4.058, 7.915, 8.314], [-13.797, 7.915, 8.314], [-2.435, 1.994, 8.314], [-9.739, 8.856, 9.731], [-8.129, 2.954, 9.73], [1.626, 2.983, 9.727], [-3.233, 2.964, 9.727], [-11.355, 5.886, 9.737], [-6.516, 5.919, 9.715], [-0.008, 0.029, 9.741], [-1.604, 5.92, 9.702], [-8.104, 9.8, 9.769], [-6.507, 3.919, 9.706], [-12.969, 9.86, 9.73], [-1.609, 3.922, 9.741], [-11.374, 7.902, 9.728], [-6.508, 7.922, 9.746], [-0.007, 2.04, 9.761], [-4.854, 2.0, 9.7], [-12.174, 8.875, 11.137], [-7.316, 8.815, 11.215], [-0.794, 3.023, 11.202], [-5.677, 2.956, 11.092], [-8.951, 5.864, 11.179], [-4.063, 5.915, 11.034], [-13.802, 5.91, 11.071], [0.839, 5.973, 11.165], [-10.546, 9.814, 11.154], [-8.953, 3.884, 11.184], [0.822, 4.006, 11.114], [-4.068, 3.942, 11.096], [-8.929, 7.835, 11.12], [-4.045, 7.889, 11.092], [-13.791, 7.931, 11.133], [-2.399, 2.029, 11.164], [-9.863, 8.584, 12.632], [-8.031, 2.973, 12.67], [1.741, 3.192, 12.607], [-3.298, 2.891, 12.673], [-11.576, 5.695, 12.48], [-6.397, 5.892, 12.444], [0.199, 0.201, 12.491], [-1.728, 5.917, 12.415], [-8.162, 9.658, 12.758], [-6.446, 3.919, 12.477], [-12.837, 9.979, 12.634], [-1.642, 3.94, 12.792], [-11.534, 7.763, 12.612], [-6.467, 7.888, 12.815], [0.102, 2.164, 12.652], [-4.9, 1.978, 12.462], [-12.057, 14.133, 14.594], [-10.586, 11.825, 14.345], [-16.342, 16.438, 14.444], [-15.05, 13.68, 14.506], [-13.81, 11.105, 14.562], [-8.987, 14.762, 14.354], [-20.809, 18.729, 14.421], [-19.536, 16.043, 14.501], [-17.986, 13.508, 14.474], [-13.409, 16.703, 14.438], [-23.644, 18.403, 14.6], [-22.559, 15.765, 14.373], [-17.844, 19.015, 14.459], [-22.208, 21.285, 14.661], [-11.225, 15.739, 16.826], [-9.799, 13.256, 16.694], [-15.622, 17.884, 16.72], [-14.252, 15.325, 16.687], [-12.88, 12.765, 16.786], [-11.436, 10.339, 16.688], [-19.969, 20.105, 16.675], [-18.606, 17.55, 16.723], [-17.235, 14.984, 16.746], [-15.89, 12.382, 16.734], [-22.993, 19.682, 16.848], [-21.589, 17.113, 16.686], [-20.234, 14.53, 16.756], [-24.583, 16.745, 16.791], [-12.008, 14.331, 19.05], [-10.617, 11.794, 19.05], [-16.414, 16.446, 19.05], [-15.022, 13.908, 19.05], [-13.631, 11.371, 19.05], [-8.994, 14.754, 19.05], [-20.819, 18.561, 19.05], [-19.428, 16.023, 19.05], [-18.037, 13.485, 19.05], [-13.399, 16.869, 19.05], [-23.834, 18.138, 19.05], [-22.443, 15.6, 19.05], [-17.805, 18.984, 19.05], [-22.211, 21.098, 19.05], [-11.196, 15.812, 21.38], [-9.805, 13.274, 21.38], [-15.602, 17.926, 21.38], [-14.211, 15.388, 21.38], [-12.82, 12.851, 21.38], [-11.428, 10.313, 21.38], [-20.008, 20.041, 21.38], [-18.617, 17.503, 21.38], [-17.225, 14.966, 21.38], [-15.834, 12.428, 21.38], [-23.022, 19.618, 21.38], [-21.631, 17.08, 21.38], [-20.24, 14.543, 21.38], [-24.645, 16.657, 21.38]]}, "structure_relaxed_by_DFT": {"cell_angstrom": [[3.246, 5.921, 0.0], [-16.231, 5.921, 0.0], [0.0, 0.0, 26.88]], "elements": ["Co", "Co", "Co", "Co", "Pt", "Pt", "Pt", "Pt", "O", "O", "O", "O", "O", "O", "O", "O", "Co", "Co", "Co", "Co", "Pt", "Pt", "Pt", "Pt", "O", "O", "O", "O", "O", "O", "O", "O", "Co", "Co", "Co", "Co", "Pt", "Pt", "Pt", "Pt", "O", "O", "O", "O", "O", "O", "O", "O", "Co", "Co", "Co", "Co", "Pt", "Pt", "Pt", "Pt", "O", "O", "O", "O", "O", "O", "O", "O", "Co", "Co", "Co", "Co", "Pt", "Pt", "Pt", "Pt", "O", "O", "O", "O", "O", "O", "O", "O", "Co", "Co", "Co", "Co", "Pt", "Pt", "Pt", "Pt", "O", "O", "O", "O", "O", "O", "O", "O", "Ta", "Ta", "Ta", "Ta", "Ta", "Ta", "Ta", "Ta", "Ta", "Ta", "Ta", "Ta", "Ta", "Ta", "Ta", "Ta", "Ta", "Ta", "Ta", "Ta", "Ta", "Ta", "Ta", "Ta", "Ta", "Ta", "Ta", "Ta", "Ta", "Ta", "Ta", "Ta", "Ta", "Ta", "Ta", "Ta", "Ta", "Ta", "Ta", "Ta", "Ta", "Ta", "Ta", "Ta", "Ta", "Ta", "Ta", "Ta", "Ta", "Ta", "Ta", "Ta", "Ta", "Ta", "Ta", "Ta"], "positions_angstrom": [[-12.172, 8.886, 5.564], [-7.302, 8.886, 5.564], [-0.81, 2.964, 5.564], [-5.679, 2.964, 5.564], [-8.925, 5.925, 5.669], [-4.056, 5.925, 5.669], [-13.794, 5.925, 5.669], [0.814, 5.925, 5.669], [-10.61, 9.876, 5.501], [-8.987, 3.955, 5.501], [0.752, 3.955, 5.501], [-4.117, 3.955, 5.501], [-8.865, 7.896, 5.5], [-3.996, 7.896, 5.5], [-13.734, 7.896, 5.5], [-2.372, 1.975, 5.5], [-9.738, 8.884, 6.836], [-8.115, 2.963, 6.836], [1.624, 2.963, 6.836], [-3.245, 2.963, 6.836], [-11.36, 5.923, 6.892], [-6.491, 5.923, 6.892], [-16.23, 5.923, 6.892], [-1.622, 5.923, 6.892], [-8.13, 9.856, 6.9], [-6.506, 3.935, 6.9], [-12.999, 9.856, 6.9], [-1.637, 3.935, 6.9], [-11.346, 7.911, 6.898], [-6.477, 7.911, 6.898], [0.016, 1.99, 6.898], [-4.853, 1.99, 6.898], [-12.174, 8.882, 8.314], [-7.304, 8.882, 8.314], [-0.812, 2.96, 8.314], [-5.681, 2.96, 8.314], [-8.927, 5.921, 8.314], [-4.058, 5.921, 8.314], [-13.797, 5.921, 8.314], [0.812, 5.921, 8.314], [-10.55, 9.848, 8.314], [-8.927, 3.927, 8.314], [0.812, 3.927, 8.314], [-4.058, 3.927, 8.314], [-8.927, 7.915, 8.314], [-4.058, 7.915, 8.314], [-13.797, 7.915, 8.314], [-2.435, 1.994, 8.314], [-9.74, 8.857, 9.727], [-8.129, 2.955, 9.725], [1.62, 2.978, 9.724], [-3.237, 2.96, 9.725], [-11.358, 5.891, 9.726], [-6.508, 5.921, 9.694], [-0.008, 0.023, 9.721], [-1.613, 5.916, 9.689], [-8.107, 9.808, 9.76], [-6.506, 3.926, 9.698], [-12.976, 9.861, 9.72], [-1.617, 3.923, 9.733], [-11.374, 7.895, 9.72], [-6.504, 7.914, 9.733], [-0.012, 2.027, 9.754], [-4.86, 1.989, 9.694], [-12.177, 8.874, 11.13], [-7.31, 8.815, 11.2], [-0.812, 3.012, 11.195], [-5.682, 2.954, 11.082], [-8.947, 5.867, 11.104], [-4.067, 5.913, 11.008], [-13.802, 5.913, 11.055], [0.825, 5.962, 11.102], [-10.549, 9.814, 11.132], [-8.953, 3.884, 11.156], [0.807, 3.987, 11.098], [-4.069, 3.936, 11.08], [-8.928, 7.842, 11.1], [-4.055, 7.894, 11.078], [-13.803, 7.932, 11.121], [-2.415, 2.022, 11.148], [-9.86, 8.593, 12.638], [-8.024, 2.974, 12.686], [1.722, 3.197, 12.625], [-3.336, 2.902, 12.697], [-11.569, 5.693, 12.46], [-6.415, 5.898, 12.418], [0.184, 0.195, 12.454], [-1.723, 5.912, 12.401], [-8.175, 9.642, 12.722], [-6.448, 3.91, 12.462], [-12.863, 9.959, 12.579], [-1.67, 3.917, 12.78], [-11.515, 7.776, 12.579], [-6.45, 7.903, 12.803], [0.071, 2.171, 12.672], [-4.922, 1.983, 12.455], [-12.011, 14.119, 14.61], [-10.589, 11.827, 14.29], [-16.337, 16.448, 14.451], [-14.963, 13.701, 14.46], [-13.81, 11.101, 14.542], [-8.974, 14.78, 14.327], [-20.789, 18.771, 14.413], [-19.536, 16.036, 14.479], [-17.921, 13.511, 14.466], [-13.396, 16.692, 14.425], [-23.614, 18.445, 14.571], [-22.522, 15.807, 14.399], [-17.834, 19.026, 14.455], [-22.186, 21.35, 14.636], [-11.216, 15.752, 16.784], [-9.783, 13.271, 16.646], [-15.611, 17.907, 16.684], [-14.23, 15.339, 16.669], [-12.906, 12.774, 16.74], [-11.416, 10.357, 16.646], [-19.962, 20.122, 16.663], [-18.585, 17.554, 16.686], [-17.218, 14.999, 16.707], [-15.892, 12.387, 16.671], [-22.971, 19.71, 16.794], [-21.564, 17.141, 16.642], [-20.224, 14.541, 16.714], [-24.531, 16.767, 16.751], [-11.996, 14.345, 18.937], [-10.605, 11.807, 18.937], [-16.402, 16.46, 18.937], [-15.01, 13.922, 18.937], [-13.619, 11.384, 18.937], [-8.982, 14.768, 18.937], [-20.807, 18.574, 18.937], [-19.416, 16.037, 18.937], [-18.025, 13.499, 18.937], [-13.387, 16.882, 18.937], [-23.822, 18.151, 18.937], [-22.43, 15.614, 18.937], [-17.793, 18.997, 18.937], [-22.199, 21.112, 18.937], [-11.184, 15.825, 21.268], [-9.793, 13.288, 21.268], [-15.59, 17.94, 21.268], [-14.199, 15.402, 21.268], [-12.808, 12.864, 21.268], [-11.416, 10.327, 21.268], [-19.996, 20.054, 21.268], [-18.604, 17.517, 21.268], [-17.213, 14.979, 21.268], [-15.822, 12.442, 21.268], [-23.01, 19.632, 21.268], [-21.619, 17.094, 21.268], [-20.228, 14.556, 21.268], [-24.633, 16.671, 21.268]]}, "notes_on_the_results": {"known_limit": "The work to part is the strained film's, while the metal's surface energy is the unstrained one. The contact angle, the cap on the work of adhesion and any interface energy therefore mix the two, and may be biased where the strain changes the film's area by over 5%, as it does in this cell. The size of that bias wasn't calculated. There is no Hubbard U, and no spin unless the metal is a magnet, so the oxide's metal ions at the cut face may be poorly described. ", "warnings": ["The ceramic's top, from which the height is taken, is at its highest O, and 0.29 Å above the bare face's. Of the atoms in its outer 1 Å, 4 of 8 O have risen by 0.16 to 0.29 Å, 4 of 4 Co have risen by 0.17 to 0.24 Å and 2 of 4 Pt have risen by 0.13 Å. The rest have kept their heights within 0.1 Å.", "By PET-MAD's energies of known phases, these two would react, by 1.00 eV an atom. This is their contact before any new phase has grown."]}, "run_times": ["search of a film's placings with PET-MAD (152 atoms): 60 s on 16 vCPUs (Intel Xeon).", "r²SCAN+rVV10 relaxation of a slab, 5 runs (56 to 152 atoms): 65 to 783 s each on 16 vCPUs (AMD EPYC, Intel Xeon)."]}